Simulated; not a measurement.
{"formula": "MgV2O6", "space_group": "Amm2", "property": "refractive index and optical absorption", "method": {"name": "r²SCAN by independent particles, moved to HSE06's gap, without excitons, local fields, phonons or spin–orbit coupling", "program": "dft", "known_error": "In our tests on 54 crystals with direct gaps over 1.2 eV, it missed the refractive index measured below the gap by 3% on average, while Abbe numbers were about a quarter too high, and absorption near the edge was often only half the measured."}, "notes": ["The onsets share the error of HSE06's gap. In our tests on 25 oxides of early transition metals to which it gave 2 to 4 eV, HSE06 missed the measured gap, mostly an edge of absorption, by 0.4 eV on average, and was usually too wide.", "The remaining notes are on the crystal's structure and ground state.", "In our tests on thirteen oxides of pentavalent V, the gap in r²SCAN was from 13% narrower than the measured one to 30% wider, and more often wider."], "caution": "The crystal's structure or ground state is in some doubt; see the notes after the results.", "structure": {"cell": {"a": 5.134, "b": 5.42, "c": 9.587}, "sites": [["Mg", "2a", 0, 0, 0], ["V", "2a", 0, 0, 0.3756], ["V", "2b", 0.5, 0, 0.4986], ["O", "2a", 0, 0, 0.205], ["O", "2b", 0.5, 0, 0.6624], ["O", "8f", 0.2426, 0.2228, 0.44]], "relaxed_in": "r²SCAN", "starting_structure": "a calculated one from the Materials Project"}, "values": {"refractive_index_at_long_wavelengths": 1.92, "electronic_permittivity": 3.67, "refractive_index_at_589_nm": 1.98, "refractive_index_at_589_nm_by_polarisation": {"along a": 2.04, "along b": 1.86, "along c": 2.03}, "birefringence_at_long_wavelengths": 0.166, "birefringence_at_589_nm": 0.189, "abbe_number": 20, "onset_of_direct_absorption_at_1_per_μm_eV": 3.87, "onset_above_band_gap_eV": 0.21, "onset_of_direct_absorption_at_10_per_μm_eV": 4.23, "direct_absorption_at_589_nm_per_μm": 0, "efficiency_of_an_ideal_solar_cell_0.5_μm_thick_by_direct_absorption_percent": 0.2}, "ground_state": {"method": "r²SCAN", "program": "dft", "energy_above_hull_meV_per_atom": 81, "magnetic_order": "none"}, "notes_on_the_results": {"notes": ["Every transition is moved up by 1.31 eV, which makes the least direct gap 3.69 eV, as in HSE06. The band gap in HSE06 is 3.66 eV, and without phonons nothing is absorbed between the two.", "The transition across r²SCAN's least direct gap, at Γ, is forbidden or nearly so: its Kane energy 2|p|²/m is under 0.01 eV. The first transition at that point whose mean Kane energy is 1 eV or more lies 2.13 eV higher.", "Some polarisation reaches 1 per μm at 3.83 eV, and at 4.41 eV all of them do, a spread of 0.59 eV. By axis, it is first reached at 3.83 eV along a, 4.00 eV along b and 4.41 eV along c.", "Up to 11 eV, the mean ε₂, smoothed, has peaks of 2.5 at 4.7 eV, 4.7 at 6.0 eV, 6.0 at 8.6 eV and 3.4 at 10.5 eV.", "The remaining notes are on the crystal's structure and ground state.", "The crystal lies 81 meV per atom above another structure of this formula, one built by analogy with a form of NiV₂O₆, in space group C2/c.", "Another structure of this formula, a measured one (COD 1522587) in space group C2/m, lies 68 meV per atom below the crystal."]}, "run_times": {"this_property": ["HSE06 single point with band energies (9 atoms, 90 k-points, bands at 7 k-points): 14 s on 16 vCPUs (AMD EPYC).", "r²SCAN single point with independent-particle optics, 2 runs (9 atoms, 120 k-points): 16 s (1 k-point for the optics, 24 empty bands) and 2.9 min (39 empty bands) on 4 vCPUs (AMD EPYC).", "Together these used 16 vCPU-minutes."]}}